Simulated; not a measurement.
{"formula": "TlAgHgBr4", "space_group": "P2_1/m", "property": "Bader charges", "method": {"name": "r²SCAN+rVV10, with Bader's analysis of the density", "program": "our DFT code", "known_error": "In our tests on over 100 crystals, our DFT code's and VASP's mean charges of an element differed by 0.01 e in the median, and by about 0.3 e at most, in perchlorates, where our DFT code's match a calculation with all the electrons."}, "notes": ["Sites are numbered by element in the order of the structure's list, and are given only where an element's atoms differ by 0.05 e or more.", "A Bader charge is not an oxidation state: in a salt it's usually smaller, and in an alloy it also counts how the atoms share the space.", "Our own script averages the atoms' charges, and gives any maximum of the density on a bond between two like atoms of a non-metal or metalloid to those atoms.", "The values leave out spin–orbit coupling.", "The remaining notes are on the crystal's structure and ground state.", "r²SCAN+rVV10 puts Cu's and Ag's filled d levels too high, so such a compound's gap is typically 1 to 2 eV too narrow, and can close."], "caution": "The crystal's structure or ground state is in some doubt; see the notes after the results.", "values": {"mean_charges_e": {"Tl": 0.71, "Ag": 0.46, "Hg": 0.71, "Br": -0.47}, "charges_of_unlike_sites_e": {"Br1": -0.39, "Br2": -0.58, "Br3": -0.46}, "mean_basin_volumes_Å3": {"Tl": 31.1, "Ag": 21.6, "Hg": 22.7, "Br": 32.7}}, "structure": {"cell": {"a": 6.433, "b": 7.212, "c": 9, "beta": 99.38}, "sites": [["Tl", "2e", 0.206, 0.25, 0.0413], ["Ag", "2e", 0.3963, 0.25, 0.6978], ["Hg", "2e", 0.8175, 0.25, 0.5669], ["Br", "2e", 0.4494, 0.25, 0.4092], ["Br", "2e", 0.6717, 0.25, 0.9393], ["Br", "4f", 0.0689, -0.0049, 0.712]], "relaxed_in": "r²SCAN+rVV10", "starting_structure": "a calculated one from the Alexandria database"}, "ground_state": {"method": "r²SCAN+rVV10", "program": "our DFT code", "energy_above_hull_meV_per_atom": 52, "magnetic_order": "none"}, "notes_on_the_results": {"notes": ["The remaining notes are on the crystal's structure and ground state.", "The crystal's relaxation moved far from the starting structure."]}, "run_times": {"this_property": ["Our DFT code, r²SCAN+rVV10 single point with Bader charges (14 atoms, 96 k-points): 17 s on 16 vCPUs (Intel Xeon)."]}}